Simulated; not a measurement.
{"formula": "La2Ni3Ir", "space_group": "R-3m", "property": "Mössbauer parameters", "of": {"nucleus": "193Ir"}, "method": {"name": "r²SCAN", "program": "dft", "known_error": "These runs use's own PAW data, which differ from the ground state's."}, "notes": ["Spin–orbit coupling is left out, which can move the gradients at and beside Ir. In our tests it moved some heavy elements' by next to nothing, and Bi's in Bi₂Se₃ by over half."], "values": {"sites": {"Ir": {"isomer_shift_mm_per_s": 1.51, "quadrupole_splitting_mm_per_s": -4.79, "Vzz_1e21_V_per_m2": -31.1, "asymmetry": 0, "Vzz_axis": "along c"}}}, "structure": {"cell": {"a": 5.186, "c": 13.078}, "sites": [["La", "6c", 0, 0, 0.3759], ["Ni", "9d", 0.5, 0, 0.5], ["Ir", "3a", 0, 0, 0]], "relaxed_in": "r²SCAN", "starting_structure": "a calculated one from the Alexandria database"}, "ground_state": {"method": "r²SCAN", "program": "dft", "energy_above_hull_meV_per_atom": 20, "magnetic_order": "none"}, "notes_on_the_results": {"notes": ["The parameters are for atoms at rest. Velocities are for the γ ray of 73 keV. The splitting has the sign of eQVzz, for the ground level's tabulated quadrupole moment Q of +751 mb (Stone, IAEA, INDC(NDS)-0833, 2021).", "By Löwdin's projections in the DFT code, Ir's d orbitals hold 8.08 electrons, and dxy + dx²−y² − (dxz + dyz)/2 − dz² is +0.15, with z along the axis of Vzz. These counts move charge from anions to cations, so they compare only between sites with like neighbours, and to about 0.03 electron. A positive imbalance makes Vzz more positive, but uneven p orbitals, which aren't counted, often outweigh it.", "The isomer shift is against Ir metal, from the density at the nucleus by a straight line that is fitted to the measured shifts of 7 sites. So few sites make the known error itself unsure, and five of them are complex ions, which we calculated in salts of our own choice."]}, "run_times": {"this_property": ["r²SCAN single point with electric field gradients (6 atoms, 16×16×16 k-mesh): 2.3 min on 4 vCPUs (Intel Xeon).", "r²SCAN single point with electric field gradients on a coarser k-mesh as a check (6 atoms, 12×12×12 k-mesh): 20 s on 4 vCPUs (Intel Xeon).", "r²SCAN single point (6 atoms, 1,024 k-points): 16 s on 4 vCPUs (AMD EPYC).", "Together these used 11 vCPU-minutes."]}}